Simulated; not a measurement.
{"title": "A matched pair for the selective deposition of HfO₂: Hf(MeCp)₂Me(OMe), with Hacac as the inhibitor, on W(110) and on Si₃N₄", "precursor": "Hf(MeCp)₂Me(OMe) [methoxo(methyl)bis(methylcyclopentadienyl)hafnium]", "inhibitor": "Hacac [acetylacetone (enol)]", "co-reactant": "H₂O [water]", "series": ["Selective deposition: each precursor, after Hacac [acetylacetone (enol)], on two surfaces. The first is bare W(110), and the second is amorphous Si₃N₄ with 4.3 NH₂ and 4.3 NH per nm²", "Selective deposition: Hf(MeCp)₂Me(OMe) [methoxo(methyl)bis(methylcyclopentadienyl)hafnium], after each inhibitor, on two surfaces. The first is bare W(110), and the second is amorphous Si₃N₄ with 4.3 NH₂ and 4.3 NH per nm²"], "method": "Plane-wave PAW DFT, on periodic slabs. Learned potentials quenched any glass and proposed the poses and paths, and r²SCAN+rVV10 refined the lowest, so it gives the structures, bond lengths and charges. The other functionals' energies are single points on those structures, with hybrids only where the slab has a gap. A lower pose or path may exist, and only a few sorts of first reaction were searched. On a layer those were up to three sorts at what is left of the surface, and one attack on the inhibitor.", "known_errors": "Such calculations failed our test of whether they predict a measured selectivity. A kinetic rule, which we fixed beforehand, turned their energies into a call of growth on one surface, on the other, or with no selectivity. It was right for 22 of 50 published cases (44%), where always saying “no selectivity” is right for 25. Of the 25 selective cases it got 6 and had 3 backwards, and it called 9 of the other 25 selective. Where all the functionals agreed it was right for 19 of 38. On 24 further cases it got 11, as does that same guess. This tests the slabs, the energies and that rule together, and says nothing of any one energy's accuracy. The simpler comparisons of rates that are given here weren't tested themselves, and neither they nor the methods' agreement should be read as a forecast of whether or where a film grows. Each surface is one small, ideal patch, which is taken to stay as it is. A rate is that of the most reactive site that was found, however scarce, so a face with few such sites can seem as reactive as one with many. Steps, grain boundaries, dirt, later reactions, the precursor's decomposition in the gas and the growth of nuclei are left out, so a ratio of first steps' rates isn't a film's selectivity. This method's transition states missed our check against measurements: r²SCAN+rVV10 put 18 of 19, mostly of small molecules on silicon and metals, lower against the gas than experiments do, and was off by 0.38 eV on average (76% of their mean size, or 3.7 decades in a rate at 250 °C), and rev-vdW-DF2 by 0.30 eV (59%). A second check judged r²SCAN+rVV10's mean errors by pass marks that we fixed beforehand. Its measurements are mostly of small molecules, and its desorptions mostly of weakly bound ones, near 200 K. The 55 free-energy barriers to desorption from metals were 22% off, mostly too high, which passes, but is no better than guessing one value for all (rev-vdW-DF2 was 30% off, mostly too low, and misses). Without Au and Ag r²SCAN+rVV10's error is 32%, which would miss. The 31 on bare oxides and graphite were 18% off, which passes (rev-vdW-DF2 was 29% off, and misses). The 20 prefactors of desorption were 1.5 decades off, mostly too high, which only just passes, but is no better than guessing one value for all. The 16 free-energy barriers to a first reaction on metals were 26% off, mostly too low, which misses (rev-vdW-DF2 was 26% off, mostly too low, and misses). The 14 free-energy barriers to a layer's decomposition on metals were 51% off, mostly too high, which misses, and is no better than guessing one value for all (rev-vdW-DF2 was 50% off, and misses). The worst was four times too high, in a perfect layer that left its fragments no free site, and 3 more layers gave no value. The 10 chances that a precursor reacts at a collision were 4.2 decades off, too high in 8, which misses, and is no better than guessing one value for all (rev-vdW-DF2 was 4.0 decades off, too high in 8, and misses). About half of those references are our estimates from the dose that saturates a face, whereas the calculation is for its best site. The 12 chances that H₂ or CH₄ reacts at a collision with a metal were 1.6 decades off, too high in 12, which passes (rev-vdW-DF2 was 1.0 decades off, too high in 10, and passes). The 43 full layers' densities were 27% off, which misses. On metals the outcome was right for 42 of 43 molecules that react on heating, and 18 of 27 that leave whole, which misses. Another 5 of its slowest cases hadn't ended. No rate was checked for a precursor of Mo, Ru or Hf, on a native oxide, or for any precursor on a layer. The Si₃N₄ slab isn't in its lowest form. The values here count from the slab as it was prepared, unless they say otherwise.", "definitions": "Energies are electronic ones, in eV, with no zero-point term. A binding energy, a top and a reaction energy count from the surface and the molecule apart, and are negative where they lie lower. A reaction's top is its highest saddle, or what stands in for one, and its products may lie higher still. Its barrier is that top above the whole molecule's bound state, as it's given. No barrier was searched between that state and the gas or a path's start, so the desorption barrier is taken as the binding's size. A reaction's values are those of the site where its path was followed, and its product may lie lower at another. A table of the fastest reaction's rates takes each method's own fastest at each temperature. But on a layer each reaction's way in from the gas was followed too, and gives the top where it's the harder step. A layer's loss counts from the intact layer, with any co-reactant apart. It's that of one of the better-held molecules, so a weaker one may go sooner, and the last ones later. A method that has no value for it is given r²SCAN+rVV10's in the fates. Those and the uptakes are a freshly dosed layer's, before any co-reactant. A star marks what is bound to the surface, and ·H a molecule or ligand that has taken up a hydrogen.", "rates": {"about": "Rates are by transition-state theory, from each named method's energies on r²SCAN+rVV10's structures, with a value for each temperature. The spread is the range of the methods' logarithms. rev-vdW-DF2 and optB88-vdW are close kin, so their agreement shows little. Gases are ideal, with their translation, rigid rotation, symmetry number and spin. Calculated vibrations are r²SCAN+rVV10's harmonic ones, of the whole molecule and of the surface's light atoms that it engages. A small imaginary one counts as real, and any under 50 cm⁻¹ is raised to that. Estimated vibrations come from a rule of ours, which turns a gas's rigid motions into soft vibrations and is fitted to calculated ones, so their prefactors are only typical ones. On 919 calculated states, most of them outside that fit, it misses the free energy's thermal part by 12% on average (about 13-fold in a rate at 280 °C), and by far more with bulky ligands, so it's shifted to match a like calculated state where there is one. For a bulky precursor that is bonded or reacting on an insulator's layer, that shift instead comes from fits of ours to how tightly its structure is held, made on about 4,000 calculated states. With each face left out in turn, they miss those states' thermal part by 5% on average (about threefold in a rate at 250 °C). They're less sure in the most crowded states, and at a top that is no saddle. On a conductor's layer the same fits are used, and are less sure, since they were made on insulators. They're corrected there by half of their mean miss on the clean face, for that precursor or else for others. Every site is taken to cover 0.2 nm², to match the calculated one, to ignore its neighbours and to trap each molecule that strikes it while it's empty. Desorption follows from that by detailed balance. “At once” marks a constant over kT/h, about 10¹³ s⁻¹, where this theory fails and no spread is given. A reaction's rate is how fast an unreacted site is converted for good, if that were its only reaction. A product can fall back until its by-product leaves, or until a further step uses it up, which is assumed to take a second. Only the time that a site spends unreacted is counted, so a rate can exceed that step's. A layer's group that leaves as a molecule counts as lost only once it's in the gas. An H atom that splits off an arriving molecule on a metal is assumed not to return. The rate includes the wait for a molecule, so it can't exceed the collisions, and methods that all reach that limit may still differ on the barrier. Tunnelling, other conformers and a weakly bound molecule's free gliding are left out, so the spread isn't the whole error. These are single steps on an ideal face, and not rates of growth.", "celsius": [150, 250, 350], "pressures_Pa": {"precursor": 10, "inhibitor": 100, "co-reactant": 100}}, "surfaces": {"W(110)": {"is": "bare W(110)", "work_function_eV": {"r²SCAN+rVV10": 4.99}}, "Si₃N₄": {"is": "amorphous Si₃N₄ with 4.3 NH₂ and 4.3 NH per nm²", "note": "This is one patch of 1.2 nm² of one glass, whose sites differ from each other and from other patches'. Its top has tetrahedra that share an edge, which may be unusually reactive.", "slab's_band_edges_from_the_vacuum_eV": {"r²SCAN+rVV10": {"highest_filled": -4.53, "lowest_empty": -0.76}, "HSE06-D3(BJ)": {"highest_filled": -5.15, "lowest_empty": -0.75}}}}, "precursor_on_the_clean_surfaces": {"Si₃N₄": {"cell": "1.16 nm², 105 atoms before the gas, 1×1 k-points and 540 eV", "whole_molecule": {"held_by": "1 hydrogen bond between its O and the face's H", "shortest_distances_Å": {"its O to the face's H": 2.02}, "bader_charge_of_the_bound_molecule_e": 0.0, "binding_energy_eV": {"r²SCAN+rVV10": -1.04, "rev-vdW-DF2": -0.92, "optB88-vdW": -1.24, "HSE06-D3(BJ)": -1.2, "ωB97M-V": -1.17, "spread": "0.32 eV (31%)"}, "vibrations": "calculated", "desorption": {"log10_prefactor_per_second_at_250_C": 19.7, "log10_rate_constant_per_second": {"r²SCAN+rVV10": [8.5, 10.7, 12.1], "rev-vdW-DF2": [10.1, 11.9, "at once"], "optB88-vdW": [6.3, 8.8, 10.6], "HSE06-D3(BJ)": [6.7, 9.2, 10.9], "ωB97M-V": [7.0, 9.5, 11.1], "spread": [3.8, 3.1, null]}}}, "fastest_reaction_by_r²SCAN+rVV10_at_250_C": {"equation": "N–H* + Hf(MeCp)₂Me(OMe) → N–Hf(MeCp)₂Me* + MeOH", "sort": "exchange of its OMe with the face's N–H", "lengths_at_its_top_Å": {"N–H, parting": 1.39, "H–O, forming": 1.12, "Hf–N, forming": 2.31}, "reaction_energy_with_the_by_product_in_the_gas_eV": {"r²SCAN+rVV10": -0.12, "rev-vdW-DF2": -0.03, "optB88-vdW": -0.28, "HSE06-D3(BJ)": -0.44, "ωB97M-V": -0.35, "spread": "0.41 eV (342%)"}, "desorption_barrier_of_the_by_product_eV": {"r²SCAN+rVV10": 0.32, "rev-vdW-DF2": 0.24, "optB88-vdW": 0.33, "HSE06-D3(BJ)": 0.27, "ωB97M-V": 0.28, "spread": "0.09 eV (28%)"}, "vibrations": "calculated", "log10_prefactor_per_second_at_250_C": 10.8}, "other_reactions": [{"equation": "N–H* + Hf(MeCp)₂Me(OMe) → N–Hf(MeCp)₂(OMe)* + CH₄", "r²SCAN+rVV10": {"reaction_energy_with_the_by_product_in_the_gas_eV": -1.95}}]}}, "inhibitor_on_the_clean_surfaces": {"W(110)": {"cell": "1.13 nm², 64 atoms before the gas, 3×3 k-points and 540 eV", "whole_molecule": {"held_by": "2 bonds between its O and the face's W and 6 bonds between its C and the face's W", "shortest_distances_Å": {"its O to the face's W": 2.01, "its C to the face's W": 2.2}, "its_most_stretched_bond": "C–O, by 11%", "bader_charge_of_the_bound_molecule_e": -1.36, "binding_energy_eV": {"r²SCAN+rVV10": -3.12, "rev-vdW-DF2": -2.61, "optB88-vdW": -2.42, "spread": "0.70 eV (22%)"}, "vibrations": "calculated", "desorption": {"log10_prefactor_per_second_at_250_C": 20.7, "log10_rate_constant_per_second": {"r²SCAN+rVV10": [-16.9, -9.7, -4.8], "rev-vdW-DF2": [-10.7, -4.7, -0.6], "optB88-vdW": [-8.5, -2.9, 0.9], "spread": [8.4, 6.8, 5.7]}}}, "fastest_reaction_by_r²SCAN+rVV10_at_250_C": {"equation": "Hacac → C₅H₇O₂* + H*, by C–H scission", "doubts": ["Some of these results are doubtful; see the notes after them."], "sort": "scission of one of its C–H bonds", "lengths_at_its_top_Å": {"C–H, parting": 1.46}, "bader_charge_of_the_gas's_atoms_at_its_end_e": -1.91, "barrier_eV": {"r²SCAN+rVV10": 0.19, "rev-vdW-DF2": 0.18, "optB88-vdW": 0.21, "spread": "0.03 eV (16%)"}, "vibrations": "calculated", "log10_prefactor_per_second_at_250_C": 13.2, "notes_on_the_results": {"doubts": ["Its reaction energy is that of a lower form of the product, to which no way was calculated."]}}, "log10_rate_of_the_fastest_reaction_per_site_per_second": {"r²SCAN+rVV10": [5.4, 5.4, 5.3], "rev-vdW-DF2": [5.4, 5.4, 5.3], "optB88-vdW": [5.4, 5.4, 5.3], "spread": [0.0, 0.0, 0.0]}, "other_reactions": [{"equation": "Hacac → acac* + H*, by O–H scission"}]}, "Si₃N₄": {"cell": "1.16 nm², 105 atoms before the gas, 1×1 k-points and 540 eV", "whole_molecule": {"held_by": "2 hydrogen bonds between its O and the face's H", "shortest_distances_Å": {"its O to the face's H": 2.11}, "bader_charge_of_the_bound_molecule_e": 0.0, "binding_energy_eV": {"r²SCAN+rVV10": -0.72, "rev-vdW-DF2": -0.67, "optB88-vdW": -0.85, "HSE06-D3(BJ)": -0.76, "ωB97M-V": -0.76, "spread": "0.18 eV (25%)"}, "vibrations": "calculated", "desorption": {"log10_prefactor_per_second_at_250_C": 17.4, "log10_rate_constant_per_second": {"r²SCAN+rVV10": [10.2, 11.6, 12.5], "rev-vdW-DF2": [10.8, 12.0, 12.9], "optB88-vdW": [8.6, 10.3, 11.4], "HSE06-D3(BJ)": [9.7, 11.2, 12.2], "ωB97M-V": [9.6, 11.1, 12.1], "spread": [2.2, 1.7, 1.5]}}}, "fastest_reaction_by_r²SCAN+rVV10_at_250_C": {"equation": "NH₂* + Hacac → acac* + NH₃ (one of its paths)", "doubts": ["Its top is the highest structure on the lowest way through all that DFT's search calculated, and may be no true saddle.", "Some of these results are doubtful; see the notes after them."], "sort": "condensation of its O–H with the face's N–H group", "lengths_at_its_top_Å": {"O–H, parting": 1.83, "H–N, forming": 1.02, "Si–O, forming": 1.73}, "barrier_eV": {"r²SCAN+rVV10": 1.0, "rev-vdW-DF2": 1.08, "optB88-vdW": 1.03, "HSE06-D3(BJ)": 1.06, "ωB97M-V": 0.92, "spread": "0.16 eV (16%)"}, "reaction_energy_with_the_by_product_in_the_gas_eV": {"r²SCAN+rVV10": -0.43, "rev-vdW-DF2": -0.37, "optB88-vdW": -0.56, "HSE06-D3(BJ)": -0.5, "ωB97M-V": -0.58, "spread": "0.21 eV (49%)"}, "vibrations": "calculated", "log10_prefactor_per_second_at_250_C": 11.9, "notes_on_the_results": {"doubts": ["An approximate top stands in for its transition state, so its rate is rough."]}}, "log10_rate_of_the_fastest_reaction_per_site_per_second": {"r²SCAN+rVV10": [-5.2, -4.3, -3.7], "rev-vdW-DF2": [-6.7, -5.5, -4.7], "optB88-vdW": [-4.1, -3.4, -2.9], "HSE06-D3(BJ)": [-5.5, -4.5, -3.8], "ωB97M-V": [-3.7, -3.1, -2.6], "spread": [3.0, 2.4, 2.1]}, "other_reactions": [{"equation": "Hacac → acac* + H*, by O–H scission, opening one of the face's Si–N bonds", "notes_on_the_results": {"doubts": ["At 250 °C its product mostly falls back."]}}, {"equation": "NH₂* + Hacac → acac* + NH₃ (one of its paths)", "r²SCAN+rVV10": {"reaction_energy_with_the_by_product_in_the_gas_eV": -0.04, "the_same_with_the_product_settled_to_a_lower_form_which_the_rates_do_not_use_eV": -0.2}}]}}, "inhibitor_layers": {"W(110)": {"form": "a layer of C₅H₇O₂ from Hacac, held by C–W and O–W bonds (Hacac → C₅H₇O₂* + ½ H₂)", "molecules_in_the_cell": 4, "molecules_per_nm2": 2.7, "height_Å": 4.1, "bonds_to_the_face": {"C–W": {"for_each_molecule": 4.0, "mean_Å": 2.34}, "O–W": {"for_each_molecule": 4.5, "mean_Å": 2.16}}, "share_of_the_face_hidden_from_above": 0.91, "widest_opening_from_above_Å": 1.3, "widest_opening_with_one_missing_Å": 5.1, "energy_of_adding_the_first_eV": {"r²SCAN+rVV10": -3.42, "rev-vdW-DF2": -3.03, "optB88-vdW": -3.04, "spread": "0.39 eV (11%)"}, "loss_by_H₂O": {"equation": "C₅H₇O₂* + H₂O → Hacac + OH*", "doubts": ["Some of these results are doubtful; see the notes after them."], "top_eV": {"r²SCAN+rVV10": 0.13, "rev-vdW-DF2": 0.26, "optB88-vdW": 0.24, "spread": "0.13 eV (100%)"}, "note": "In r²SCAN+rVV10 its top is crossed far faster than this, and the rate is set by the escape of what leaves.", "reaction_energy_with_the_by_product_adsorbed_eV": {"r²SCAN+rVV10": 0.06, "rev-vdW-DF2": 0.15, "optB88-vdW": 0.13, "spread": "0.09 eV"}, "reaction_energy_with_the_by_product_in_the_gas_eV": {"r²SCAN+rVV10": 2.45, "rev-vdW-DF2": 2.14, "optB88-vdW": 2.11, "spread": "0.34 eV (14%)"}, "the_same_with_the_product_settled_to_a_lower_form_which_the_rates_do_not_use_eV": {"r²SCAN+rVV10": 1.88, "rev-vdW-DF2": 1.63, "optB88-vdW": 1.62, "spread": "0.26 eV (14%)"}, "vibrations": "calculated", "notes_on_the_results": {"doubts": ["The layer is crowded, in that its weakest molecule gains 0.5 eV less than a lone one in r²SCAN+rVV10. Any one molecule's loss can relieve that, so a fast loss may only thin the layer."]}}}, "Si₃N₄": {"form": "a layer of C₅H₇O₂ from Hacac, held by O–Si bonds, in place of some of the face's NH₂ (Hacac + NH₂* → C₅H₇O₂* + NH₃)", "molecules_in_the_cell": 4, "molecules_per_nm2": 3.4, "height_Å": 4.0, "bonds_to_the_face": {"O–Si": {"for_each_molecule": 1.0, "mean_Å": 1.68}}, "hydrogen_bonds": {"the face's N–H to its O": {"for_each_molecule": 1.0, "mean_Å": 2.02}}, "share_of_the_face_hidden_from_above": 0.93, "widest_opening_from_above_Å": 1.2, "widest_opening_with_one_missing_Å": 3.9, "face's_protons_left_in_the_cell": {"N–H": 7}, "energy_of_adding_the_first_eV": {"r²SCAN+rVV10": -0.43, "rev-vdW-DF2": -0.37, "optB88-vdW": -0.56, "HSE06-D3(BJ)": -0.5, "ωB97M-V": -0.58, "spread": "0.21 eV (49%)"}, "notes_on_the_results": {"doubts": ["By r²SCAN+rVV10 this form wouldn't be taken up in 100 s at 100 Pa and then stay for a second, between 100 and 300 °C, so the layer may not form."]}}}, "precursor_on_a_full_layer": {"W(110)": {"whole_molecule": {"held_by": "no bond or hydrogen bond, going by distances", "shortest_distances_Å": {"its H to an inhibitor's H": 2.06}, "height_of_its_Hf_above_the_undisturbed_layer's_highest_heavy_atom_Å": 3.5, "bader_charge_of_the_bound_molecule_e": 0.0, "binding_energy_eV": {"r²SCAN+rVV10": -0.82, "rev-vdW-DF2": -0.68, "optB88-vdW": -0.98, "spread": "0.30 eV (37%)"}, "vibrations": "estimated", "desorption": {"log10_prefactor_per_second_at_250_C": 18.8, "log10_rate_constant_per_second": {"r²SCAN+rVV10": [10.3, 11.9, 13.0], "rev-vdW-DF2": [12.0, "at once", "at once"], "optB88-vdW": [8.4, 10.4, 11.7], "spread": [3.6, null, null]}}}, "fastest_reaction_by_r²SCAN+rVV10_at_250_C": {"equation": "Hf(MeCp)₂Me(OMe) → C₁₄H₁₉HfO* + H*, by C–H scission", "doubts": ["Some of these results are doubtful; see the notes after them."], "sort": "scission of one of its C–H bonds", "lengths_at_its_top_Å": {"C–H, parting": 1.63}, "barrier_eV": {"r²SCAN+rVV10": 1.82, "rev-vdW-DF2": 1.87, "optB88-vdW": 2.01, "spread": "0.19 eV (10%)"}, "reaction_energy_eV": {"r²SCAN+rVV10": 0.06, "rev-vdW-DF2": 0.38, "optB88-vdW": 0.25, "spread": "0.32 eV"}, "vibrations": "estimated", "log10_prefactor_per_second_at_250_C": 10.0, "notes_on_the_results": {"doubts": ["By r²SCAN+rVV10 at 250 °C its H could return within a second, so its rate holds only if that H is carried off.", "Its saddle wasn't followed down to the reactants and the products."]}}, "log10_rate_of_the_fastest_reaction_per_site_per_second": {"r²SCAN+rVV10": [-15.5, -13.5, -12.1], "rev-vdW-DF2": [-17.8, -15.4, -13.7], "optB88-vdW": [-15.9, -13.8, -12.4], "spread": [2.3, 1.9, 1.6]}, "other_reactions": [{"equation": "[C₅H₇O₂]* + Hf(MeCp)₂Me(OMe) → Me* + [C₅H₇O₂]Hf(MeCp)₂(OMe)*, where the inhibitor's group is in square brackets", "doubts": ["Some of these results are doubtful; see the notes after them."], "r²SCAN+rVV10": {"reaction_energy_eV": 0.2}, "notes_on_the_results": {"doubts": ["Its saddle wasn't followed down to the reactants and the products."]}}]}, "Si₃N₄": "It isn't given here, since this layer isn't shown to stay at any of these temperatures, by any of the methods."}, "precursor_on_a_layer_with_one_molecule_missing": {"Si₃N₄": "It isn't given here, since this layer isn't shown to stay at any of these temperatures, by any of the methods."}, "comparison": {"about": "These are calculated steps on ideal slabs, and no forecast of whether or where a film grows, even where the methods agree. A rule that we built on such steps called 22 of 50 published cases of selective deposition rightly (44%), where always saying “no selectivity” gets 25. What follows comes from the same states as the rates above. The precursor's uptake is how often an empty site gains it for at least a second. Where the bound molecule stays that long, every collision is assumed to count, less any that a calculated saddle before that state turns back. Otherwise it's the collisions times the chance of its likeliest reaction that leaves its central atom there. It has a range where a product can fall back or carry that atom off, or where the whole molecule, if it ignored its neighbours, would fill most sites but leaves within a second, as the further step that uses that state up takes a second or no time. Where r²SCAN+rVV10 has a by-product leave within that second, its calculated exit is the further step, and gives no range. By our own criterion the inhibitor stays where a lone molecule takes the layer's form within 100 s at 100 Pa, and then can't return to the gas within a second. A form that loses an H to a metal, or an acidic one to a bare metallic nitride's N or a metal's adsorbed O (whose hop to the metal is assumed), stays instead unless it's over 0.2 eV uphill in free energy, with that H adsorbed or gone as H₂ at 0.1 Pa, and always where we lack the H's energy. The layer is then taken to be complete, unless heat removes one of its molecules, or takes one over the top of a scission on a metal (other than a β hydrogen's), within a second, which may only thin it, and the precursor then has no rate. Nor has it where a form that wouldn't last crosses such a top, or loses one of two fragments other than H, sooner than it returns to the gas. Otherwise, where no form stays the surface is taken to be clean, though a few molecules may still break there, and where only another form does, whose layer wasn't calculated, the precursor has no rate. A layer is full by our own cut-off on what a further molecule gains, and a missing molecule's site is as it was before the inhibitor came. Further bonds, cross-links and reactions of a molecule's leftover ligands are left out, and only a few sorts of loss were searched. A form that has given off a by-product is assumed not to return, though on a hydroxylated oxide it might, by taking a neighbouring OH's proton.", "the_inhibitor's_fate": {"W(110)": {"note": "These leave out its decomposition, which has no calculated rate.", "r²SCAN+rVV10": ["stays unless it decomposes", "stays unless it decomposes", "stays unless it decomposes"], "rev-vdW-DF2": ["stays unless it decomposes", "stays unless it decomposes", "stays unless it decomposes"], "optB88-vdW": ["stays unless it decomposes", "stays unless it decomposes", "stays unless it decomposes"]}, "Si₃N₄": {"r²SCAN+rVV10": ["reacts too slowly to stay", "reacts too slowly to stay", "reacts too slowly to stay"], "rev-vdW-DF2": ["reacts too slowly to stay", "reacts too slowly to stay", "reacts too slowly to stay"], "optB88-vdW": ["reacts too slowly to stay", "reacts too slowly to stay", "reacts too slowly to stay"], "HSE06-D3(BJ)": ["reacts too slowly to stay", "reacts too slowly to stay", "reacts too slowly to stay"], "ωB97M-V": ["reacts too slowly to stay", "reacts too slowly to stay", "reacts too slowly to stay"]}}, "log10_of_the_precursor's_uptake_on_W(110)_over_that_on_Si₃N₄": {"without the inhibitor": {"r²SCAN+rVV10": [8.5, 8.6, 8.6], "rev-vdW-DF2": [10.3, 10.1, 9.9], "optB88-vdW": [6.7, 7.1, 7.4], "spread": [3.6, 3.0, 2.5]}}, "at_250_C": {"the inhibitor": "By r²SCAN+rVV10, on W(110) the inhibitor stays unless it decomposes, and on Si₃N₄ it reacts too slowly to stay. On W(110) the layer's form comes from scission of its O–H bond, but a lone molecule mostly reacts by scission of one of its C–H bonds, from which no way to that form was calculated. On W(110) no rate is given for the layer's loss by heat. On Si₃N₄ the inhibitor would react in about 10^4.3 s, so a longer dose or a slightly lower barrier would leave some of it. On Si₃N₄ the inhibitor's own barrier is rough, as its top is no saddle.", "without the inhibitor": "By r²SCAN+rVV10, on W(110) the precursor binds by 3.1 eV and stays, and is assumed to be taken up at every collision, which is an upper limit, as any barrier on its way in is left out. On W(110) its bound state already has a bond far longer than in the gas, and so is partly reacted. On Si₃N₄ the precursor is taken up by reacting (N–H* + Hf(MeCp)₂Me(OMe) → N–Hf(MeCp)₂Me* + MeOH), at about 10^-5 s⁻¹. Its calculated uptake is at least tenfold faster on W(110) by all 3 methods."}}, "run_times": {"about": "Measured hours of all the calculations that this pair draws on, most of which other records share. A card is a GPU.", "programs": ["dft", "dft", "PET-MAD-S 1.6.0", "simple-dftd3 1.7"], "r²SCAN+rVV10": {"core_hours": 1456.98, "card_hours": 0.62}, "rev-vdW-DF2": {"core_hours": 171.74}, "optB88-vdW": {"core_hours": 159.15}, "HSE06-D3(BJ)": {"core_hours": 1.17, "card_hours": 0.14}, "ωB97M-V": {"core_hours": 2.99, "card_hours": 0.26}, "searches, and other runs": {"core_hours": 524.23, "card_hours": 0.29}}}